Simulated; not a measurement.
{"formula": "ScAlCO", "space_group": "P6_3mc", "property": "point defect", "of": {"defect": "interstitial H"}, "method": {"name": "HSE06 supercell at one k-point, with the atoms held where r²SCAN left them after a search in PBEsol, and corrected for its size", "program": "VASP 6.6.1, with our DFT code for the band gap and the permittivities, and pydefect 0.10.1 for the correction", "known_error": "Hydrogen's levels were 0.09 eV from measured ones on average in eight semiconductors."}, "notes": ["Charges from +1 to −1 were calculated, in a supercell of 72 atoms whose images lie 9.7 Å apart. There, at one mean-value k-point, away from Γ, VASP relaxed eleven defect structures with PBEsol, and then, with r²SCAN, the best at each charge that the defect held. A relaxation stops, often at its first step in the second functional, once it is predicted to gain under 4 meV more in the first or 8 meV in the second, and that gain is counted. One that runs out of steps may have up to 50 meV left. The size correction (after Kumagai and Oba) uses a static permittivity of 13 to 22 by axis.", "Only its likeliest places were calculated, so a lower one may have been missed. Only the nearest neighbours are listed, so longer bonds may be left out.", "The remaining notes are on the crystal's structure and ground state.", "The gap in r²SCAN is typically 20 to 30% too narrow, by our tests."], "values": {"host_band_gap_eV": 2.17, "stable_charges": [1, -1], "transition_levels": [{"charges": "+1/-1", "above_valence_band_eV": 1.79, "below_conduction_band_eV": 0.38}]}, "structure": {"cell": {"a": 3.245, "c": 10.177}, "sites": [["Sc", "2b", "1/3", "2/3", 0], ["Al", "2a", 0, 0, 0.2167], ["C", "2b", "1/3", "2/3", 0.6381], ["O", "2a", 0, 0, 0.3932]], "relaxed_in": "r²SCAN", "starting_structure": "a calculated one from the Materials Project"}, "ground_state": {"method": "r²SCAN", "program": "our DFT code", "energy_above_hull_meV_per_atom": 0, "magnetic_order": "none"}, "notes_on_the_results": {"notes": ["VASP then ran HSE06 on three of the defect's structures and on the perfect cell, with the atoms held. Those are the states that were stable in r²SCAN or might become so, and the hybrid hasn't tested any other charge. The valence-band top is the perfect cell's highest level, moved by r²SCAN's step from its k-point to the true top, and the gap of 2.2 eV is HSE06's by our DFT code.", "As the Fermi level rises through the gap, the defect's charge goes from +1 to −1. (+1/−1) lies 1.79 eV above the valence-band top and 0.38 eV below the conduction-band bottom. It takes more than one electron at once (negative U), and there the charge 0 lies 0.28 eV higher.", "Counting from the valence-band top, the study from r²SCAN's energies, in the same gap, has (+1/−1) at 1.71 eV.", "At a charge of +1, it has 1 C at 1.10 Å. At a charge of −1, it has 3 Sc at 1.99 Å and 3 O at 2.13 Å."]}, "run_times": {"this_property": ["Our DFT code, r²SCAN single point (8 atoms, 147 k-points): 4 s on 4 vCPUs (Intel Xeon 6975P-C).", "Our DFT code, HSE06 single point with band energies (8 atoms, 147 k-points, bands at 2 k-points): 23 s on 16 vCPUs (AMD EPYC).", "Our DFT code, r²SCAN single point with band energies (8 atoms, 243 k-points, bands at 4 k-points): 5 s on 4 vCPUs (AMD EPYC).", "Our DFT code, r²SCAN DFPT Γ-point phonons, permittivity and Born charges with their ground state (8 atoms, 243 k-points, 576-point k-mesh for the density and further k-points of its own for the field's response): 21 s on 16 vCPUs (AMD EPYC).", "pydefect, finite-size charge corrections, 14 runs: 2 to 3 s each on 4 vCPUs (AMD EPYC), summing to 40 s.", "Its runs, timed or not, include those on the perfect crystal, and the semilocal search for the defect's structures."]}}